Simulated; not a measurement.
{"formula": "Cs4Au6S5", "space_group": "P31m", "property": "infrared spectrum", "method": {"name": "r²SCAN+rVV10, from the harmonic vibrations at Γ and the Born charges, with the response to a field in r²SCAN", "program": "dft", "known_error": "In our tests of r²SCAN on 200 measured infrared and Raman lines of 41 crystals, half of the frequencies were within 1.6% and nine in ten within 7%, soft ones worst, but no intensity was compared with a measurement."}, "notes": ["By symmetry, the optical modes are 8A1 + 14E, seen in both Raman and infrared spectra; and 6A2, seen in neither.", "Only a few kinds of bond are examined in naming a mode's motion, so it may also stretch others.", "The lines are at their harmonic, transverse frequencies. Stability away from Γ wasn't calculated. Intensities are areas, averaged over directions and for a mole of the formula as it's written. A relative one has the largest as 100, and is null where symmetry forbids the line. Brackets give the direction of the field that is absorbed. Only the main shares of the kinetic energy are given.", "The values leave out spin–orbit coupling.", "The remaining notes are on the crystal's structure and ground state.", "The gap in r²SCAN+rVV10 is typically 20 to 30% too narrow, by our tests.", "With spin–orbit coupling a gap in r²SCAN+rVV10 is usually too narrow, so it needn't be nearer the real one than the gap without."], "caution": "Some of these results are doubtful; see the notes after them.", "structure": {"cell": {"a": 10.245, "c": 5.195}, "sites": [["Cs", "1a", 0, 0, 0], ["Cs", "3c", 0.3987, 0, 0.2852], ["Au", "6d", 0.1703, 0.7166, 0.7622], ["S", "2b", "1/3", "2/3", 0.9953], ["S", "3c", 0.7509, 0, 0.5215]], "relaxed_in": "r²SCAN+rVV10", "starting_structure": "a measured one from the Crystallography Open Database"}, "values": {"infrared_active_lines": 22, "strongest_line_cm-1": 306, "its_intensity_km_per_mol": 230, "total_intensity_km_per_mol": 905, "highest_polar_longitudinal_frequency_cm-1": 357, "lines": [{"frequency_cm-1": 29, "symmetry": "E (⊥ c)", "relative_intensity": 4, "raman_active": true, "kinetic_energy": "Cs 48%, Au 41%"}, {"frequency_cm-1": 31, "symmetry": "A2", "relative_intensity": null, "raman_active": false, "kinetic_energy": "Au 76%, S 18%"}, {"frequency_cm-1": 32, "symmetry": "A1 (∥ c)", "relative_intensity": 0, "raman_active": true, "kinetic_energy": "Cs 59%, Au 32%"}, {"frequency_cm-1": 34, "symmetry": "E (⊥ c)", "relative_intensity": 0, "raman_active": true, "kinetic_energy": "Au 68%, Cs 18%"}, {"frequency_cm-1": 50, "symmetry": "A1 (∥ c)", "relative_intensity": 0, "raman_active": true, "kinetic_energy": "Cs 95%"}, {"frequency_cm-1": 53, "symmetry": "E (⊥ c)", "relative_intensity": 16, "raman_active": true, "kinetic_energy": "Au 57%, Cs 41%"}, {"frequency_cm-1": 54, "symmetry": "A2", "relative_intensity": null, "raman_active": false, "kinetic_energy": "Au 91%"}, {"frequency_cm-1": 55, "symmetry": "E (⊥ c)", "relative_intensity": 2, "raman_active": true, "kinetic_energy": "Cs 75%, Au 23%"}, {"frequency_cm-1": 59, "symmetry": "E (⊥ c)", "relative_intensity": 0, "raman_active": true, "kinetic_energy": "Au 53%, Cs 46%"}, {"frequency_cm-1": 61, "symmetry": "E (⊥ c)", "relative_intensity": 0, "raman_active": true, "kinetic_energy": "Au 69%, Cs 24%"}, {"frequency_cm-1": 62, "symmetry": "A1 (∥ c)", "relative_intensity": 1, "raman_active": true, "kinetic_energy": "Au 59%, Cs 37%"}, {"frequency_cm-1": 62, "symmetry": "A2", "relative_intensity": null, "raman_active": false, "kinetic_energy": "Au 74%, Cs 23%"}, {"frequency_cm-1": 68, "symmetry": "A1 (∥ c)", "relative_intensity": 26, "raman_active": true, "kinetic_energy": "Cs 73%, Au 25%"}, {"frequency_cm-1": 69, "symmetry": "E (⊥ c)", "relative_intensity": 2, "raman_active": true, "kinetic_energy": "Au 63%, Cs 37%"}, {"frequency_cm-1": 74, "symmetry": "E (⊥ c)", "relative_intensity": 30, "raman_active": true, "kinetic_energy": "Cs 77%, Au 22%"}, {"frequency_cm-1": 81, "symmetry": "A2", "relative_intensity": null, "raman_active": false, "kinetic_energy": "Cs 62%, Au 34%"}, {"frequency_cm-1": 85, "symmetry": "E (⊥ c)", "relative_intensity": 0, "raman_active": true, "kinetic_energy": "Au 89%"}, {"frequency_cm-1": 88, "symmetry": "A1 (∥ c)", "relative_intensity": 0, "raman_active": true, "kinetic_energy": "Au 80%, S 17%"}, {"frequency_cm-1": 127, "symmetry": "E (⊥ c)", "relative_intensity": 12, "raman_active": true, "kinetic_energy": "S 86%"}, {"frequency_cm-1": 133, "symmetry": "A1 (∥ c)", "relative_intensity": 16, "raman_active": true, "kinetic_energy": "S 80%, Au 15%"}, {"frequency_cm-1": 304, "symmetry": "A2", "relative_intensity": null, "raman_active": false, "kinetic_energy": "S 77%, Au 23%", "motion": "stretches Au–S"}, {"frequency_cm-1": 306, "symmetry": "E (⊥ c)", "relative_intensity": 100, "raman_active": true, "kinetic_energy": "S 89%", "motion": "stretches Au–S"}, {"frequency_cm-1": 306, "symmetry": "A1 (∥ c)", "relative_intensity": 11, "raman_active": true, "kinetic_energy": "S 89%", "motion": "stretches Au–S"}, {"frequency_cm-1": 313, "symmetry": "A2", "relative_intensity": null, "raman_active": false, "kinetic_energy": "S 97%", "motion": "stretches Au–S"}, {"frequency_cm-1": 338, "symmetry": "E (⊥ c)", "relative_intensity": 0, "raman_active": true, "kinetic_energy": "S 87%", "motion": "stretches Au–S"}, {"frequency_cm-1": 341, "symmetry": "E (⊥ c)", "relative_intensity": 89, "raman_active": true, "kinetic_energy": "S 86%", "motion": "stretches Au–S"}, {"frequency_cm-1": 352, "symmetry": "E (⊥ c)", "relative_intensity": 41, "raman_active": true, "kinetic_energy": "S 97%", "motion": "stretches Au–S"}, {"frequency_cm-1": 353, "symmetry": "A1 (∥ c)", "relative_intensity": 38, "raman_active": true, "kinetic_energy": "S 89%", "motion": "stretches Au–S"}]}, "ground_state": {"method": "r²SCAN+rVV10", "program": "dft", "energy_above_hull_meV_per_atom": 0, "magnetic_order": "none"}, "notes_on_the_results": {"notes": ["The second strongest line, at 341 cm⁻¹, is 89% as strong as the strongest, so a small error could make them change places.", "The Born charges, as means over directions and each element's atoms, are 1.36 for Cs, 0.05 for Au and −1.15 for S. A line's dipole needn't follow from the mean Born charges, since their principal values run from 1.04 to 1.57 for Cs, from −0.62 to 1.16 for Au and from −1.68 to −0.66 for S."]}, "run_times": {"this_property": ["r²SCAN+rVV10 finite-difference Γ-point phonons with their ground state (15 atoms, 54 k-points): 96 s on 16 vCPUs (AMD EPYC).", "r²SCAN DFPT permittivity and Born charges with their ground state (15 atoms, 54 k-points, further k-points of its own for the field's response): 42 s on 16 vCPUs (AMD EPYC).", "Together these used 37 vCPU-minutes."]}}